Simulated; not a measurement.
{"formula": "Cs2K2IrO4", "space_group": "C2/m", "property": "orbital make-up of the electronic states", "method": {"name": "r²SCAN, with Löwdin's projections of the states", "program": "our DFT code", "known_error": "In our tests on 61 crystals, our DFT code and VASP agreed within 0.05 eV on a centre and 1 point on a share nine times in ten, but another choice of orbitals often changes a share by 10 to 60% of itself, and typically moves a centre by 0.1 eV, or by 0.3 for an early metal's d and 0.7 for a metal's p."}, "notes": ["Our DFT code projects the states on free atoms' orbitals, made orthogonal by Löwdin's method, and our own script averages over energy, so counts and shares are approximate.", "A shell's centre is the mean energy of the middle 80% of its filled states, over all its element's atoms, and its marks are the means around their 10% and 90% points. Its count includes its share of the bonds, so a formally empty shell has one too.", "What a shell has below the lowest energy that is counted, as in the 2s bands of N, O and F, is left out, so its count can be short.", "Energies are from the valence-band top, and states are counted down to −12 eV, or −17 for Cs 5p and K 3p. A shell may have gaps between its marks, so its centre is a mean and needn't be a level. Weight in a distant band can pull a mark far out, and the centre too.", "The shares of the highest filled and the lowest empty state are means over any states that are degenerate with them. Those within 0.3 eV can differ, since a flatter band nearby can outweigh that state.", "The rest of the states lies in shells that aren't named, such as most elements' outer s, or in no orbital, as between the atoms. Most metals' empty p shells aren't projected on, so their neighbours' counts and shares take in part of that weight.", "The empty d shell of Cs isn't projected on, so the other atoms' shares take in part of that weight.", "These states are calculated without spin–orbit coupling, which would split Cs 5p and Ir 5d.", "The remaining notes are on the crystal's structure and ground state.", "With spin–orbit coupling a gap in r²SCAN is usually too narrow, so it needn't be nearer the real one than the gap without.", "The magnetic orders were compared without spin–orbit coupling, which is strong on Ir, and can change which is lowest.", "r²SCAN can choose the wrong magnetic order, or give one to a crystal that really has none."], "caution": "The crystal's structure or ground state is in some doubt; see the notes after the results.", "values": {"filled_shells": {"Cs 5p": {"electrons_per_atom": 5.9, "centre_eV": -8.89, "lower_mark_eV": -9.4, "upper_mark_eV": -8.1}, "K 3p": {"electrons_per_atom": 5.9, "centre_eV": -14.18, "lower_mark_eV": -14.4, "upper_mark_eV": -14.0}, "Ir 5d": {"electrons_per_atom": 6.7, "centre_eV": -3.77, "lower_mark_eV": -5.9, "upper_mark_eV": -0.5}, "O 2p": {"electrons_per_atom": 5.1, "centre_eV": -2.9, "lower_mark_eV": -5.5, "upper_mark_eV": -1.1}}, "shares_within_0.3_eV_of_the_valence_band_top_percent": {"O 2p": 53, "Ir 5d": 41, "the rest": 6}, "shares_within_0.3_eV_of_the_conduction_band_bottom_percent": {"Ir 5d": 51, "O 2p": 43, "the rest": 6}, "shares_of_the_highest_filled_state_percent": {"O 2p": 53, "Ir 5d": 40, "the rest": 7}, "shares_of_the_lowest_empty_state_percent": {"Ir 5d": 52, "O 2p": 40, "the rest": 8}}, "structure": {"cell": {"a": 10.322, "b": 6.541, "c": 6.186, "beta": 110.52}, "sites": [["Cs", "4i", 0.3869, 0, 0.1772], ["K", "4i", 0.2011, 0, 0.5862], ["Ir", "2a", 0, 0, 0], ["O", "8j", 0.1136, 0.2064, 0.1968]], "relaxed_in": "r²SCAN", "starting_structure": "a calculated one, made by putting other elements into a structure from the Materials Project or the Crystallography Open Database and relaxing it with the learned potential PET-OMat"}, "ground_state": {"method": "r²SCAN", "program": "our DFT code", "energy_above_hull_meV_per_atom": 5, "magnetic_order": "antiferromagnetic"}, "notes_on_the_results": {"notes": ["The highest energy at which Cs 5p holds most of the states is −8.25 eV, and the next band begins 2.15 eV above that. The highest energy at which K 3p holds most of the states is −13.95 eV, and the next band begins 4.40 eV above that.", "The remaining notes are on the crystal's structure and ground state.", "Without a U, the gap in r²SCAN of a compound with moments on an open d shell can be several times too narrow."]}, "run_times": {"this_property": ["Our DFT code, r²SCAN single point with density of states (18 atoms, 5×5×5 k-mesh, 10×10×10 k-mesh for the density of states, spin-polarised): 3.2 min on 16 vCPUs (Intel Xeon)."]}}